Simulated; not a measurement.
{"formula": "CaCo3B2", "space_group": "P6/mmm", "property": "electric field gradients and quadrupole couplings", "method": {"name": "r²SCAN", "program": "dft", "known_error": "In our tests on 74 crystals, 83 quadrupole couplings of various elements lay typically 10% from the measured ones, and within 25% four times in five, though small ones can be far off."}, "notes": ["The gradients are for atoms at rest. Vzz is the tensor's principal value of largest size. A coupling is the size of eQVzz/h, for the isotope's tabulated quadrupole moment Q (Stone, IAEA, INDC(NDS)-0833, 2021).", "The remaining notes are on the crystal's structure and ground state.", "r²SCAN puts the magnetic metals Cr, Fe and Co too low in energy beside many of their compounds, so one that has been made can seem unstable, most of all where that element is among its competing phases."], "caution": "Some of these results are doubtful; see the notes after them.", "structure": {"cell": {"a": 5.167, "c": 2.739}, "sites": [["Ca", "1a", 0, 0, 0], ["Co", "3g", 0.5, 0, 0.5], ["B", "2c", "1/3", "2/3", 0]], "relaxed_in": "r²SCAN", "starting_structure": "a calculated one, made by putting other elements into a structure from the Materials Project or the Crystallography Open Database and relaxing it with the learned potential PET-OMat"}, "values": {"sites": {"Ca": {"Vzz_1e21_V_per_m2": 8.13, "asymmetry": 0.0, "isotope": "43Ca", "quadrupole_coupling_size_MHz": 8.02, "highest_NQR_line_MHz": 1.72}, "Co": {"Vzz_1e21_V_per_m2": -2.93, "asymmetry": 0.6, "isotope": "59Co", "quadrupole_coupling_size_MHz": 29.7, "highest_NQR_line_MHz": 6.12}, "B": {"Vzz_1e21_V_per_m2": 0.15, "asymmetry": 0.0, "Vzz_axis": "along c", "isotope": "11B", "quadrupole_coupling_size_MHz": 0.148, "highest_NQR_line_MHz": 0.074}}}, "ground_state": {"method": "r²SCAN", "program": "dft", "energy_above_hull_meV_per_atom": 75, "magnetic_order": "none"}, "notes_on_the_results": {"notes": ["By Löwdin's projections, B's p orbital along the axis of Vzz holds 0.87 electrons, and the two across it 0.94 each on average. These counts move charge from anions to cations, so they compare only between sites with like neighbours, and to about 0.03 electron. In our tests an imbalance of under 0.2 electron followed the gradient poorly.", "At Ca and Co, a coarser mesh of k-points may change the gradient by up to a quarter, or by 0.04 × 10²¹ V/m² where it is small."]}, "run_times": {"this_property": ["r²SCAN single point with electric field gradients, 2 runs (6 atoms): 15 s (3,312 k-points) and 30 s (7,680 k-points) on 4 vCPUs (Intel Xeon).", "r²SCAN single point (6 atoms, 1,800 k-points): 14 s on 4 vCPUs (Intel Xeon).", "Together these used 3.9 vCPU-minutes."]}}